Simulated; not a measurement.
{"material": "amorphous Si₀.₈Al₀.₂O₁.₃₈N₀.₃₅ on monolayer MoS₂", "family": "amorphous insulators on monolayer channels", "design": {"channel": "MoS2", "host": "Si", "guest": "Al", "share": 0.2, "nitrogen": 0.2}, "what": "one periodic stack of amorphous Si₀.₈Al₀.₂O₁.₃₈N₀.₃₅ and monolayer MoS₂, with two interfaces", "formula": "Al10Mo12H8N18O72S24Si40", "method": "A stack is periodic, with one perfect trigonal prismatic sheet of 12 formula units between the two faces of a film of the insulator. The film was melted and quenched alone by the learned potential PET-MAD, with every mass set to 25 u, and four hydrogens on each face, which extra anions balance (two H₂O in an oxide). Restraints kept it within 21 Å, the anions apart, and each hydrogen on an anion near its face. That potential, with D3's dispersion, laid the sheet on the film and set the stack's height. Then r²SCAN+rVV10 relaxed its atoms for up to about eight steps at Γ, and r²SCAN at one other k-point lined up the sheet and the film's middle by the potentials at their atoms. The insulator's edges are medians over 6 cells of the glass alone, which PET-MAD quenched and r²SCAN relaxed. They are from PBE0 with 1/ε∞ of exact exchange, in one snapshot of PET-MAD's zero-point and 300 K vibrations. The sheet is cut from the 2H crystal, as r²SCAN+rVV10 relaxes that. Its edges are the free sheet's in HSE06, each moved as spin–orbit coupling moves r²SCAN's. The code is our DFT code, but for the crystal, the spin–orbit shifts and the glass's ε∞, which are VASP's.", "check_against_measurements": {"summary": "This method failed its check, against 20 barriers for holes by photoemission on MoS₂ and WS₂ of one or more layers. A change of insulator was 1.31 eV off (root mean square), where 0.5 was allowed and predicting no change gives 1.28. The values were 1.0 eV off, and the worst, one each of TiO₂ and ZnO, 2.5 eV. Three changes of channel on silica were 0.95 eV off, against 0.57. Six conduction edges by internal photoemission were from 0.4 eV too low to 1.4 eV too high. These figures are from before hydrogen was tethered to the anions in the melt. The channel's gap, which the barrier for electrons subtracts, is unchecked, as are the density, the permittivity and the bonds.", "properties": {}}, "caveats": ["The barriers rest on the dipoles of the film's faces, which the potential and the assumed amount of hydrogen set, and the standard errors leave that out. The potential feels no long-range field, and nothing keeps a film unpolarised. So a stack's barriers are for the film's middle, between faces whose own can differ by 2 eV. An insulator that is grown on a sheet may meet it quite differently, and its screening of the sheet's gap isn't included.", "A stack has a gap if r²SCAN gives it over 0.3 eV at its one k-point. The others are averaged in, and the mean is unsound if they are the majority.", "By our own rule, a cell is partly crystallised if its cations' strongest Bragg peak is over half a perfect crystal's. Glassy ones have 0.15 to 0.4 of it, and some lie between.", "The hybrid's gaps of these glasses can miss those of real films by about 2 eV either way. Silica's is 9.9 eV against a measured 8.9 (Afanas'ev and Stesmans, 2000).", "The quick quench leaves defects in some films, such as molecules of water, or silicon with under four anions."], "against_photoemission": "This very pair wasn't compared. In the check's SiO₂ on monolayer MoS₂, the insulator's conduction edge over the channel's valence edge is 1.41 eV above one group's measured value. In the check's SiO₂ on multilayer MoS₂, the insulator's conduction edge over the channel's valence edge is 0.97 eV above one group's measured value. Nitrogen moves the valence edge, and this design may miss by another amount.", "this_stack": {"electron_barrier_ev": 2.947, "hole_barrier_ev": 2.447, "r2scan_gap_at_one_k_point_ev": 2.117}, "mean_of_all_stacks": {"electron_barrier_ev": 2.492, "hole_barrier_ev": 2.9, "percent_with_a_gap": 87.5}, "partly_crystallised": false, "strongest_bragg_peak_of_the_cations": 0.285, "closest_pair_across_without_hydrogen": {"atoms": "S–O", "angstrom": 2.84}, "hydrogens_on_no_anion": 0, "oxygens_with_two_or_more_hydrogens": 0, "silicons_with_under_four_anions": 5, "quench_ps": 13.8, "structure_from_learned_potential": {"lattice_angstrom": [[11.0, 0.0, 0.0], [-5.5, 9.526, 0.0], [0.0, 0.0, 28.581]], "sites_fractional": [["Mo", 0.15, 0.6524, 0.0542], ["S", 0.8194, 0.3206, 0.0003], ["S", 0.8162, 0.3208, 0.1085], ["Mo", 0.3177, 0.9865, 0.0535], ["S", 0.9847, 0.6534, 0.9994], ["S", 0.9832, 0.6538, 0.1083], ["Mo", 0.1499, 0.1527, 0.0532], ["S", 0.8184, 0.8207, 0.999], ["S", 0.817, 0.8192, 0.108], ["Mo", 0.3172, 0.4861, 0.0535], ["S", 0.9834, 0.1536, 0.9996], ["S", 0.9845, 0.1516, 0.1084], ["Mo", 0.4842, 0.8193, 0.0536], ["S", 0.1476, 0.4831, 0.0009], ["S", 0.1516, 0.4866, 0.1089], ["Mo", 0.4847, 0.3204, 0.0526], ["S", 0.1506, 0.986, 0.999], ["S", 0.1509, 0.9872, 0.1078], ["Mo", 0.6516, 0.6538, 0.053], ["S", 0.3166, 0.3198, 0.9985], ["S", 0.3168, 0.3192, 0.1069], ["Mo", 0.8181, 0.9862, 0.0537], ["S", 0.4837, 0.6532, 0.999], ["S", 0.4849, 0.6531, 0.1077], ["Mo", 0.6508, 0.1531, 0.0538], ["S", 0.3169, 0.8189, 0.9995], ["S", 0.3179, 0.8203, 0.1082], ["Mo", 0.8176, 0.4875, 0.0536], ["S", 0.4849, 0.1523, 0.9989], ["S", 0.484, 0.1544, 0.1075], ["Mo", 0.9837, 0.8199, 0.0536], ["S", 0.6524, 0.4878, 0.9984], ["S", 0.6508, 0.4876, 0.107], ["Mo", 0.9835, 0.3183, 0.055], ["S", 0.6516, 0.9865, 0.9994], ["S", 0.651, 0.9864, 0.1081], ["Al", 0.7206, 0.7351, 0.2682], ["Al", 0.0868, 0.4187, 0.7843], ["Si", 0.3128, 0.5186, 0.4914], ["O", 0.9192, 0.981, 0.4744], ["N", 0.4872, 0.3973, 0.2809], ["N", 0.6936, 0.5509, 0.4267], ["O", 0.4932, 0.6292, 0.4018], ["O", 0.6254, 0.8133, 0.6225], ["O", 0.569, 0.9052, 0.366], ["O", 0.3304, 0.2202, 0.35], ["Si", 0.8751, 0.6489, 0.4111], ["O", 0.2827, 0.7174, 0.8273], ["N", 0.2291, 0.5559, 0.4398], ["O", 0.3395, 0.0136, 0.8086], ["O", 0.7349, 0.1091, 0.4302], ["O", 0.7456, 0.9052, 0.7095], ["Si", 0.459, 0.2648, 0.3161], ["O", 0.9155, 0.3444, 0.7997], ["N", 0.9289, 0.3687, 0.4766], ["N", 0.2009, 0.4379, 0.8352], ["Si", 0.9064, 0.2656, 0.6269], ["O", 0.272, 0.4405, 0.5953], ["O", 0.0088, 0.371, 0.6683], ["Si", 0.805, 0.8537, 0.5061], ["Si", 0.4816, 0.8097, 0.3201], ["N", 0.878, 0.8265, 0.6503], ["O", 0.7812, 0.8429, 0.866], ["O", 0.7863, 0.3112, 0.629], ["O", 0.4045, 0.306, 0.5613], ["N", 0.5636, 0.7377, 0.292], ["O", 0.592, 0.2989, 0.3598], ["O", 0.8325, 0.3603, 0.3944], ["Si", 0.2497, 0.7936, 0.6369], ["O", 0.4123, 0.8836, 0.29], ["O", 0.2698, 0.7956, 0.5809], ["O", 0.6514, 0.2104, 0.8087], ["Si", 0.2933, 0.6025, 0.8613], ["Si", 0.6721, 0.1219, 0.8509], ["O", 0.8364, 0.9848, 0.3823], ["Si", 0.0399, 0.0842, 0.7546], ["O", 0.219, 0.603, 0.9107], ["O", 0.3477, 0.3024, 0.656], ["Al", 0.4662, 0.2869, 0.6901], ["O", 0.1205, 0.5309, 0.7393], ["N", 0.9449, 0.6089, 0.6906], ["N", 0.5972, 0.0329, 0.5867], ["N", 0.8442, 0.0821, 0.6313], ["O", 0.6737, 0.7693, 0.47], ["O", 0.2818, 0.4898, 0.2597], ["O", 0.6875, 0.5874, 0.5864], ["O", 0.9155, 0.6169, 0.3603], ["Si", 0.1714, 0.2716, 0.8329], ["Si", 0.136, 0.3279, 0.5623], ["O", 0.7645, 0.922, 0.5488], ["Si", 0.5772, 0.4386, 0.229], ["O", 0.5304, 0.9773, 0.8606], ["O", 0.8571, 0.7419, 0.5218], ["O", 0.893, 0.9607, 0.7838], ["O", 0.4012, 0.8986, 0.6584], ["O", 0.7844, 0.6964, 0.74], ["Al", 0.4546, 0.5515, 0.2715], ["Si", 0.6991, 0.964, 0.5942], ["O", 0.4192, 0.2331, 0.7477], ["Si", 0.2563, 0.7214, 0.5321], ["Si", 0.0571, 0.5309, 0.6887], ["Si", 0.694, 0.3066, 0.6735], ["O", 0.6428, 0.2708, 0.4598], ["Si", 0.3465, 0.6238, 0.397], ["O", 0.7395, 0.152, 0.3387], ["O", 0.7904, 0.0804, 0.8387], ["O", 0.0917, 0.2401, 0.7783], ["O", 0.4654, 0.1405, 0.288], ["O", 0.7856, 0.4779, 0.773], ["N", 0.1991, 0.947, 0.261], ["O", 0.2947, 0.0012, 0.4201], ["O", 0.4759, 0.3279, 0.1893], ["Si", 0.5148, 0.041, 0.6324], ["Si", 0.2829, 0.976, 0.4742], ["O", 0.9944, 0.6286, 0.4405], ["O", 0.7592, 0.2722, 0.7211], ["Si", 0.9455, 0.9713, 0.4185], ["Si", 0.778, 0.3263, 0.7751], ["O", 0.8116, 0.4083, 0.3035], ["Si", 0.7448, 0.3004, 0.3464], ["O", 0.5143, 0.2808, 0.8902], ["Si", 0.7217, 0.0356, 0.3794], ["Si", 0.7908, 0.5557, 0.7232], ["Si", 0.9458, 0.4301, 0.534], ["N", 0.9807, 0.3292, 0.572], ["N", 0.5286, 0.1748, 0.6623], ["N", 0.2071, 0.3503, 0.5072], ["N", 0.0433, 0.1162, 0.8602], ["O", 0.9016, 0.8512, 0.2525], ["O", 0.4604, 0.5204, 0.4799], ["Si", 0.783, 0.2712, 0.444], ["Si", 0.0367, 0.8335, 0.2599], ["N", 0.3222, 0.2586, 0.8301], ["Si", 0.8722, 0.9955, 0.8434], ["Si", 0.308, 0.3107, 0.6032], ["O", 0.7332, 0.46, 0.2208], ["Si", 0.3659, 0.9863, 0.2625], ["O", 0.1397, 0.1934, 0.5869], ["O", 0.0994, 0.0949, 0.4084], ["O", 0.2577, 0.0759, 0.5063], ["Si", 0.5918, 0.6191, 0.4448], ["Al", 0.7057, 0.7168, 0.623], ["O", 0.9589, 0.679, 0.5971], ["Si", 0.9795, 0.747, 0.6495], ["O", 0.7421, 0.6197, 0.3039], ["O", 0.9888, 0.6711, 0.2719], ["Si", 0.3176, 0.1345, 0.7871], ["O", 0.5994, 0.5995, 0.2246], ["O", 0.0104, 0.0793, 0.7005], ["N", 0.0988, 0.5824, 0.5186], ["O", 0.1564, 0.0466, 0.7684], ["Si", 0.481, 0.3666, 0.8534], ["O", 0.2912, 0.8451, 0.4924], ["O", 0.3636, 0.6624, 0.5222], ["Al", 0.6126, 0.7012, 0.8464], ["O", 0.7212, 0.2297, 0.8957], ["Si", 0.8719, 0.975, 0.6688], ["Al", 0.3269, 0.2653, 0.5053], ["O", 0.3997, 0.2799, 0.4436], ["O", 0.1837, 0.6352, 0.6545], ["O", 0.9226, 0.8137, 0.4123], ["O", 0.4556, 0.6586, 0.8729], ["Si", 0.8297, 0.6171, 0.5601], ["O", 0.8248, 0.4739, 0.5421], ["O", 0.1479, 0.8555, 0.6521], ["Si", 0.8591, 0.5768, 0.3076], ["O", 0.4227, 0.9977, 0.2086], ["Si", 0.7467, 0.8157, 0.7534], ["N", 0.6568, 0.4375, 0.6888], ["O", 0.3331, 0.6838, 0.3488], ["Al", 0.5798, 0.3541, 0.4242], ["O", 0.5851, 0.5247, 0.8444], ["Al", 0.377, 0.8945, 0.8308], ["Al", 0.2724, 0.1466, 0.4035], ["O", 0.621, 0.7617, 0.789], ["Si", 0.0613, 0.5363, 0.4603], ["H", 0.7422, 0.3776, 0.2206], ["H", 0.5043, 0.9882, 0.2048], ["H", 0.3818, 0.2644, 0.1998], ["H", 0.2473, 0.5533, 0.2549], ["H", 0.739, 0.2014, 0.9258], ["H", 0.082, 0.083, 0.8865], ["H", 0.1184, 0.5485, 0.912], ["H", 0.6068, 0.2906, 0.8976]]}, "structure_after_r2scan": {"lattice_angstrom": [[11.0, 0.0, 0.0], [-5.5, 9.526, 0.0], [0.0, 0.0, 28.581]], "sites_fractional": [["Mo", 0.0697, 0.6414, 0.054], ["S", 0.7362, 0.3081, 0.0001], ["S", 0.7353, 0.3078, 0.1089], ["Mo", 0.2365, 0.9742, 0.0534], ["S", 0.9034, 0.6415, 0.9991], ["S", 0.9031, 0.6421, 0.1086], ["Mo", 0.07, 0.1416, 0.0533], ["S", 0.7364, 0.8084, 0.9988], ["S", 0.737, 0.8083, 0.1085], ["Mo", 0.2368, 0.4748, 0.0538], ["S", 0.9024, 0.1418, 0.9989], ["S", 0.9038, 0.1405, 0.1085], ["Mo", 0.4028, 0.8075, 0.0539], ["S", 0.068, 0.4731, 0.0001], ["S", 0.0702, 0.4748, 0.1088], ["Mo", 0.4035, 0.3079, 0.0532], ["S", 0.0696, 0.9744, 0.9987], ["S", 0.0701, 0.9749, 0.1081], ["Mo", 0.5704, 0.6423, 0.0537], ["S", 0.2369, 0.3089, 0.9986], ["S", 0.2372, 0.3074, 0.108], ["Mo", 0.7368, 0.9746, 0.0537], ["S", 0.4043, 0.6418, 0.9997], ["S", 0.4034, 0.6412, 0.1087], ["Mo", 0.5687, 0.1408, 0.054], ["S", 0.2363, 0.8071, 0.999], ["S", 0.2364, 0.8082, 0.1085], ["Mo", 0.7369, 0.4756, 0.0538], ["S", 0.4032, 0.1405, 0.9987], ["S", 0.4016, 0.1407, 0.1079], ["Mo", 0.903, 0.8081, 0.0535], ["S", 0.5709, 0.4758, 0.9987], ["S", 0.5701, 0.4756, 0.1075], ["Mo", 0.9027, 0.3073, 0.0545], ["S", 0.5695, 0.9746, 0.9992], ["S", 0.5701, 0.9742, 0.1083], ["Al", 0.7271, 0.7345, 0.2661], ["Al", 0.1216, 0.4259, 0.7835], ["Si", 0.3225, 0.515, 0.4895], ["O", 0.9263, 0.9816, 0.4776], ["N", 0.4908, 0.3994, 0.2823], ["N", 0.7037, 0.553, 0.4258], ["O", 0.511, 0.6472, 0.404], ["O", 0.648, 0.8263, 0.6295], ["O", 0.5805, 0.9133, 0.3648], ["O", 0.334, 0.2125, 0.3494], ["Si", 0.8856, 0.6518, 0.4111], ["O", 0.3131, 0.7233, 0.8327], ["N", 0.2392, 0.5549, 0.4386], ["O", 0.3761, 0.0198, 0.8097], ["O", 0.7419, 0.113, 0.43], ["O", 0.7817, 0.9163, 0.7118], ["Si", 0.4641, 0.2643, 0.3156], ["O", 0.9494, 0.347, 0.7978], ["N", 0.9405, 0.369, 0.4762], ["N", 0.237, 0.4443, 0.8338], ["Si", 0.934, 0.2738, 0.6283], ["O", 0.293, 0.4435, 0.5942], ["O", 0.0391, 0.3801, 0.6689], ["Si", 0.8248, 0.8454, 0.5085], ["Si", 0.4935, 0.8157, 0.3191], ["N", 0.906, 0.8362, 0.6476], ["O", 0.8148, 0.8494, 0.8672], ["O", 0.8146, 0.3192, 0.6302], ["O", 0.4247, 0.3099, 0.5593], ["N", 0.5744, 0.7421, 0.2916], ["O", 0.5995, 0.2991, 0.3593], ["O", 0.8392, 0.366, 0.3947], ["Si", 0.2735, 0.7993, 0.6349], ["O", 0.4227, 0.8875, 0.2885], ["O", 0.2898, 0.7973, 0.5788], ["O", 0.6866, 0.218, 0.8095], ["Si", 0.3256, 0.6036, 0.8634], ["Si", 0.7089, 0.1281, 0.8506], ["O", 0.8454, 0.9872, 0.3848], ["Si", 0.0736, 0.0874, 0.7553], ["O", 0.2451, 0.5848, 0.9134], ["O", 0.3758, 0.3095, 0.655], ["Al", 0.4945, 0.2958, 0.6898], ["O", 0.1521, 0.5411, 0.7395], ["N", 0.9741, 0.6171, 0.6906], ["N", 0.6287, 0.0435, 0.5852], ["N", 0.8724, 0.0904, 0.6336], ["O", 0.6862, 0.7641, 0.4755], ["O", 0.2874, 0.4921, 0.2626], ["O", 0.7105, 0.5979, 0.5848], ["O", 0.9272, 0.6276, 0.3594], ["Si", 0.2055, 0.277, 0.8326], ["Si", 0.1558, 0.3286, 0.5624], ["O", 0.7868, 0.892, 0.5589], ["Si", 0.57, 0.4329, 0.2286], ["O", 0.567, 0.984, 0.8612], ["O", 0.8848, 0.7383, 0.5197], ["O", 0.9282, 0.9642, 0.7849], ["O", 0.4265, 0.9078, 0.6545], ["O", 0.8176, 0.7035, 0.7409], ["Al", 0.4613, 0.5555, 0.2726], ["Si", 0.7235, 0.9722, 0.5997], ["O", 0.4485, 0.2365, 0.7474], ["Si", 0.2706, 0.72, 0.5304], ["Si", 0.0872, 0.5409, 0.689], ["Si", 0.7201, 0.3114, 0.6745], ["O", 0.6527, 0.2754, 0.4605], ["Si", 0.3602, 0.6321, 0.3973], ["O", 0.756, 0.1593, 0.3389], ["O", 0.8239, 0.0841, 0.8362], ["O", 0.1255, 0.2439, 0.7782], ["O", 0.4738, 0.1436, 0.2865], ["O", 0.8208, 0.4837, 0.7728], ["N", 0.208, 0.949, 0.2583], ["O", 0.3017, 0.998, 0.4192], ["O", 0.4537, 0.323, 0.1915], ["Si", 0.5412, 0.0518, 0.6299], ["Si", 0.2933, 0.9734, 0.4733], ["O", 0.0048, 0.6283, 0.4395], ["O", 0.7843, 0.2719, 0.7211], ["Si", 0.9539, 0.9737, 0.4212], ["Si", 0.8109, 0.331, 0.7747], ["O", 0.822, 0.4137, 0.3037], ["Si", 0.7547, 0.3049, 0.3462], ["O", 0.5538, 0.2871, 0.8888], ["Si", 0.7329, 0.0411, 0.3794], ["Si", 0.8204, 0.5614, 0.7235], ["Si", 0.9622, 0.4283, 0.5342], ["N", 0.0021, 0.3314, 0.5723], ["N", 0.5552, 0.1832, 0.6607], ["N", 0.2198, 0.3476, 0.5065], ["N", 0.0771, 0.1226, 0.8607], ["O", 0.9083, 0.8503, 0.25], ["O", 0.4694, 0.5157, 0.4776], ["Si", 0.7921, 0.2752, 0.4443], ["Si", 0.0452, 0.8357, 0.2583], ["N", 0.3568, 0.2638, 0.8302], ["Si", 0.9064, 0.0006, 0.8438], ["Si", 0.3323, 0.316, 0.6026], ["O", 0.7195, 0.4433, 0.2168], ["Si", 0.3757, 0.9894, 0.2608], ["O", 0.1627, 0.1963, 0.5874], ["O", 0.1086, 0.0961, 0.4113], ["O", 0.2722, 0.075, 0.5058], ["Si", 0.6043, 0.6222, 0.4454], ["Al", 0.7437, 0.7507, 0.6113], ["O", 0.9784, 0.6766, 0.5971], ["Si", 0.0023, 0.7515, 0.6485], ["O", 0.7499, 0.6196, 0.3015], ["O", 0.9983, 0.6737, 0.271], ["Si", 0.3508, 0.1381, 0.7877], ["O", 0.5998, 0.5969, 0.2246], ["O", 0.0454, 0.0823, 0.701], ["N", 0.1118, 0.5822, 0.5176], ["O", 0.1887, 0.0485, 0.77], ["Si", 0.5171, 0.3727, 0.8527], ["O", 0.3036, 0.8429, 0.4905], ["O", 0.3766, 0.6599, 0.5201], ["Al", 0.6456, 0.7078, 0.8477], ["O", 0.7646, 0.2357, 0.8955], ["Si", 0.9036, 0.9811, 0.67], ["Al", 0.3413, 0.2652, 0.5044], ["O", 0.4092, 0.2774, 0.4425], ["O", 0.2132, 0.6437, 0.6543], ["O", 0.9317, 0.8163, 0.4152], ["O", 0.4884, 0.6624, 0.875], ["Si", 0.8494, 0.614, 0.5602], ["O", 0.839, 0.4679, 0.5435], ["O", 0.1715, 0.8602, 0.6496], ["Si", 0.8691, 0.5811, 0.307], ["O", 0.4358, 0.0042, 0.2072], ["Si", 0.7792, 0.8217, 0.7545], ["N", 0.6849, 0.441, 0.6906], ["O", 0.347, 0.6905, 0.3488], ["Al", 0.5896, 0.3554, 0.4236], ["O", 0.6192, 0.5319, 0.8448], ["Al", 0.4115, 0.9003, 0.8327], ["Al", 0.2801, 0.1441, 0.4035], ["O", 0.6544, 0.7692, 0.7904], ["Si", 0.0717, 0.5363, 0.4594], ["H", 0.7166, 0.358, 0.2073], ["H", 0.5107, 0.9841, 0.2032], ["H", 0.3622, 0.264, 0.2048], ["H", 0.2454, 0.5497, 0.2591], ["H", 0.7767, 0.2029, 0.9254], ["H", 0.1157, 0.0904, 0.8873], ["H", 0.1448, 0.527, 0.913], ["H", 0.6469, 0.3018, 0.8967]]}, "definitions": "The barrier for holes is the channel's valence edge less the insulator's, and that for electrons is the insulator's conduction edge less the channel's. By our own rule, the glass's valence edge passes over one filled level for every 20 anions, which in oxides usually puts it 0.2 to 0.7 eV under the highest, and with nitrogen can put it further. Its conduction edge passes over up to as many empty levels that are spread over fewer than ten atoms.", "run_times": ["r²SCAN and HSE06 on the channel in our DFT code, 2 runs (3 to 12 atoms): 8 to 30 s each on 16 vCPUs (AMD EPYC, Intel Xeon).", "melt, quench and vibrations of the glass with PET-MAD, 6 runs (120 atoms): 2,501 to 3,074 s each on 4 vCPUs (AMD EPYC).", "r²SCAN relaxation of the glass in our DFT code, 6 runs (120 atoms): 108 to 483 s each on 16 vCPUs (AMD EPYC, Intel Xeon).", "levels of the glass in our DFT code, once with HSE06 and twice with dielectric-dependent PBE0, 6 runs (120 atoms): 172 to 740 s each on 16 vCPUs (AMD EPYC, Intel Xeon).", "melt and quench of the film with PET-MAD, 16 runs (148 atoms): 1,527 to 3,148 s each on 4 vCPUs (AMD EPYC, Intel Xeon).", "relaxation of the sheet on the film with PET-MAD and D3, 16 runs (184 atoms): 386 to 922 s each on 4 vCPUs (AMD EPYC, Intel Xeon).", "r²SCAN+rVV10 relaxation of the stack in our DFT code, 16 runs (184 atoms): 56 to 193 s each on 16 vCPUs (AMD EPYC, Intel Xeon)."]}